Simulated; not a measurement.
{"formula": "Y2MgAg3", "space_group": "P-3m1", "property": "Bader charges", "method": {"name": "r²SCAN, with Bader's analysis of the density", "program": "our DFT code", "known_error": "In our tests on over 100 crystals, our DFT code's and VASP's mean charges of an element differed by 0.01 e in the median, and by about 0.3 e at most, in perchlorates, where our DFT code's match a calculation with all the electrons."}, "notes": ["Sites are numbered by element in the order of the structure's list, and are given only where an element's atoms differ by 0.05 e or more.", "A Bader charge is not an oxidation state: in a salt it's usually smaller, and in an alloy it also counts how the atoms share the space.", "Our own script averages the atoms' charges, and gives any maximum of the density on a bond between two like atoms of a non-metal or metalloid to those atoms.", "Electrons between the atoms, as in an electride, count as an atom's unless the density has a maximum there."], "structure": {"cell": {"a": 4.997, "c": 12.26}, "sites": [["Y", "1a", 0, 0, 0], ["Y", "1b", 0, 0, 0.5], ["Y", "2d", "1/3", "2/3", 0.1785], ["Mg", "2d", "1/3", "2/3", 0.6643], ["Ag", "2c", 0, 0, 0.2537], ["Ag", "2d", "1/3", "2/3", 0.4242], ["Ag", "2d", "1/3", "2/3", 0.9163]], "relaxed_in": "r²SCAN", "starting_structure": "a calculated one from the Alexandria database"}, "values": {"mean_charges_e": {"Y": 1.63, "Mg": 1.45, "Ag": -1.57}, "charges_of_unlike_sites_e": {"Ag1": -1.64, "Ag2": -1.56, "Ag3": -1.51}, "mean_basin_volumes_Å3": {"Y": 16.5, "Mg": 7.7, "Ag": 30.7}}, "ground_state": {"method": "r²SCAN", "program": "our DFT code", "energy_above_hull_meV_per_atom": 13, "magnetic_order": "none"}, "run_times": {"this_property": ["Our DFT code, r²SCAN single point with Bader charges (12 atoms, 400 k-points): 26 s on 4 vCPUs (AMD EPYC)."]}}